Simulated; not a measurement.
{"formula": "Pb2InNpCl8", "space_group": "P2/m", "property": "magnetic ground state among collinear orders", "method": {"name": "r²SCAN+rVV10", "program": "dft", "known_error": "On compounds of Ce, Yb and the actinides in our tests, it told rightly whether a magnet has a net moment or is an antiferromagnet in 29 of 41, and gave moments to 30 of 43 that have no magnetic order."}, "notes": ["The moments are spins alone, and a site's is that within a sphere whose radius is about 0.4 of its atom's shortest bond.", "The values with spin–orbit coupling rest on a further run, with no atom moved and the spins started along c. All the others leave it out. A small change in an actinide's spin doesn't show that the coupling matters little.", "A partly filled 5f shell has several states in r²SCAN, and a calculation can end in one that is up to 0.1 eV per atom above the lowest, with another gap and another ranking of the magnetic orders.", "The moments on neptunium are the spins alone, without the orbital moment, which opposes the spin and is usually as large or larger. The real moments on neptunium, and their order, may be quite different, or they may vanish.", "r²SCAN puts the filled 5f levels of neptunium too high and the empty ones too low, so the real gap may be much wider than r²SCAN's, as it was by 1.5 to 2 eV in our tests of three dioxides.", "With spin–orbit coupling a gap in r²SCAN+rVV10 is usually too narrow, so it needn't be nearer the real one than the gap without."], "caution": "Some of these results are doubtful; see the notes after them.", "values": {"magnetic_order": "ferromagnetic", "kind_of_order_is_decided_in_this_method": false, "net_moment_μB_per_formula_unit": 4.0, "magnetisation_T": 0.12, "site_moments_μB": {"Np": 3.68}, "with_spin_orbit": {"sizes_of_spin_moments_μB": {"Np": 3.54}, "net_spin_moment_μB_per_formula_unit": 3.87}, "without_it_on_the_same_k_points": {"sizes_of_spin_moments_μB": {"Np": 3.68}, "net_spin_moment_μB_per_formula_unit": 4.0}, "list_of_orders": [{"order": "spins opposed in all of the Np–Np pairs at 6.55 Å, none at 6.57 Å and all at 8.95 Å", "energy_meV_per_magnetic_atom": -59}, {"order": "spins opposed in all of the Np–Np pairs at 6.55 Å, all at 6.57 Å and all at 8.95 Å", "energy_meV_per_magnetic_atom": -37}, {"order": "spins opposed in none of the Np–Np pairs at 6.55 Å, none at 6.57 Å and all at 8.95 Å", "energy_meV_per_magnetic_atom": -31}, {"order": "spins opposed in all of the Np–Np pairs at 6.55 Å, none at 6.57 Å and none at 8.95 Å", "energy_meV_per_magnetic_atom": -30}, {"order": "parallel spins", "energy_meV_per_magnetic_atom": 0}]}, "structure": {"cell": {"a": 6.75, "b": 8.932, "c": 6.303, "beta": 90.3}, "sites": [["Pb", "2i", 0, 0.2453, 0], ["In", "1g", 0.5, 0, 0.5], ["Np", "1h", 0.5, 0.5, 0.5], ["Cl", "2m", 0.2425, 0, 0.896], ["Cl", "2n", 0.266, 0.5, 0.8607], ["Cl", "4o", 0.2448, 0.2782, 0.3754]], "relaxed_in": "r²SCAN+rVV10", "starting_structure": "a calculated one from the Alexandria database"}, "ground_state": {"method": "r²SCAN+rVV10", "program": "dft", "energy_above_hull_meV_per_atom": 101}, "notes_on_the_results": {"notes": ["By their coarse meshes of k-points, the list's energies can be several meV off.", "The magnetic order is undecided, since the states that were compared may fill their orbitals differently. The values are for the one that ends lowest.", "This is the lowest state found from 12 collinear starts. The list's distances and energies, per Np, are from rougher runs with fewer k-points, on the structure to which parallel spins first relaxed. With the two compared states relaxed and with the full k-points, the best other state lies 0.5 meV per Np higher. The list leaves out further states, from −0.4 up.", "The rougher runs and the final ones disagree by far more than their k-points explain, so they probably reached different fillings of the orbitals. So the differences from parallel spins in the list aren't couplings of the spins, and the order is in doubt."]}}